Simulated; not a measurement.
{"property": "how strain changes a hop's barrier", "host": "rutile GeO2", "formula": "GeO2", "defect": "an interstitial Mg", "symbol": "Mg_i", "method": "Plane-wave PAW DFT, in a supercell of 144 sites with one k-point away from Γ, Gaussian smearing of 0.01 eV and no symmetry, at 0 K and without vibrations, dispersion or spin–orbit coupling. The starts are the lowest form and the highest saddle of the lowest path for long-range travel that a search with elastic bands had found in r²SCAN, without strain and with an older build. r²SCAN relaxed the atoms to 0.005 eV/Å without strain, and to 0.01 at each strain of the series. The saddle, to twice those forces, came from a minimum-mode search that tested its curvature and order once but not its ends, and was mostly followed by relaxations across that mode and our own Newton steps along it. HSE06 and PBEsol each moved the atoms again, without strain. Each method has its own lattice and elastic constants, and its cutoff's middle is 570 eV in r²SCAN, 510 eV in HSE06 and 510 eV in PBEsol. Each relaxed cell was searched for lower electronic states. A strained one starts from the unstrained structure and magnetic order, so another form may come lower under strain. Dipoles come from the stress less the perfect supercell's, averaged over the defect's own symmetry. Charged formation energies have Kumagai and Oba's correction, with r²SCAN's static permittivity and its slope in the strain. Their dipoles take the band edge's own slope, in place of the program's estimated offset. A barrier is a plain difference of energies.", "known_error": "This kind missed its check against measurements. The main methods missed five measured migration volumes, all small, by 93% of their mean size on average. Only one was in a host with a gap, germanium, where r²SCAN has the right sign but over twice the size. No saddle's anisotropy was checked. A migration volume can depend on the supercell's size, mostly in oxides and Ge. In r²SCAN a larger supercell changed 13 of 77 migration volumes by over 10% and 0.5 Å³, with a median of 19% among those. Ten of them were among the 32 in oxides, and two among the five in Ge.", "definitions": "Strain and stress are positive in tension. The conventional cell's a lies along x and its b in the plane of x and y, and tensors are listed as xx, yy, zz, yz, xz and xy. The elastic dipole is minus the formation energy's slope in the strain, with the atoms' chemical potentials fixed. The relaxation volume is that energy's slope in the pressure, where 1 Å³ is 6.24 meV/GPa. It's the crystal's change of volume at a fixed number of sites. An atom's listed neighbours are only its nearest, and may leave out bonds that are over about a tenth longer. A charged defect's values depend on where its electrons go, and have the Fermi level tied to the valence band's top unless they name the conduction band. Where a strain splits either edge, dipoles and slopes take its mean. The barrier is the saddle's energy over the lowest form's, which needn't lie beside it, and leaves out the defect's formation. The migration dipole is the saddle's less the mean over the lowest form's orientations, and a positive migration volume means that pressure raises the barrier. Under biaxial strain the crystal is a film on the named plane with a free face, and under uniaxial stress a bar along the named direction with free sides, both by linear elasticity. Slopes are for the printed orientation under each equivalent plane or direction. The series takes at each sign the one that lowers the energy most, as if the defect could turn, and does so for the form and the saddle separately, so it gives the easiest copy of this hop, which needn't be enough for long-range travel. The barrier's slopes hold only while a strain splits the lowest form's orientations by less than kT.", "notes": ["This charge needn't be the stable one at a given Fermi level.", "Without strain, one such path runs only along one line, or any equivalent one, and the search found none as low that spreads further."], "host_crystal": {"space_group": "P4_2/mnm", "a_b_c_Å": {"r²SCAN": [4.412, 4.412, 2.87], "HSE06": [4.408, 4.408, 2.861], "PBEsol": [4.428, 4.428, 2.884]}, "volume_per_atom_Å3": {"r²SCAN": 9.31, "HSE06": 9.27, "PBEsol": 9.42}, "bulk_modulus_GPa": {"r²SCAN": 241, "HSE06": 244, "PBEsol": 220}, "elastic_constants_in_r²SCAN_GPa": {"C11": 324, "C12": 181, "C13": 177, "C33": 581, "C44": 157, "C66": 259}, "band_gap_eV": {"r²SCAN": 2.5, "HSE06": 3.85, "PBEsol": 1.58}, "gap_under_pressure_meV_per_GPa": {"r²SCAN": 51.4, "HSE06": 52.8, "PBEsol": 51.4}}, "lowest_form": {"charge": 2, "net_spin_μB": 0, "structure_in_r²SCAN": {"point_group_within_0.1_Å": "2/m", "in_words": "One Mg lies between the sites, with 2 O at 1.84 Å, 4 O at 2.04 Å and 2 Ge at 2.50 Å.", "nearest_atoms_Å": ["Mg 0.00 0.00 0.00", "O 0.98 1.56 0.00", "O -0.98 -1.56 0.00", "O -1.31 0.78 1.34", "O 1.31 -0.78 -1.34", "O -1.31 0.78 -1.34", "O 1.31 -0.78 1.34", "Ge -2.50 0.02 0.00", "Ge 2.50 -0.02 0.00"]}, "Bader_charges_and_volumes_in_r²SCAN": "Mg +1.73 e and 3.8 Å³; the perfect host's Ge +2.61 e and 5.9 Å³; the perfect host's O -1.31 e and 11.0 Å³", "elastic_dipole_eV": {"r²SCAN": [20.5, 31.3, 7.3, 0.0, 0.0, 3.0], "HSE06": [21.5, 31.8, 7.0, 0.0, 0.0, 3.0], "PBEsol": [18.9, 29.0, 7.2, 0.0, 0.0, 2.7]}, "relaxation_volume_Å3": {"r²SCAN": 15.3, "HSE06": 15.6, "PBEsol": 15.6}, "relaxation_volume_with_the_Fermi_level_at_the_conduction_band_Å3": {"r²SCAN": 31.7, "HSE06": 32.5, "PBEsol": 32.1}}, "saddle": {"charge": 2, "net_spin_μB": 0, "structure_in_r²SCAN": {"point_group_within_0.1_Å": "-4", "in_words": "One Mg lies between the sites, with 4 O at 1.86 Å and 4 Ge at 2.58 Å.", "nearest_atoms_Å": ["Mg 0.00 0.00 0.00", "O 1.47 -0.90 0.69", "O -1.47 0.90 0.69", "O 0.90 1.47 -0.68", "O -0.90 -1.47 -0.68", "Ge -0.04 -2.48 0.74", "Ge 2.48 -0.04 -0.74", "Ge 0.04 2.48 0.74", "Ge -2.48 0.04 -0.74"]}, "Bader_charges_and_volumes_in_r²SCAN": "Mg +1.73 e and 4.0 Å³", "elastic_dipole_eV": {"r²SCAN": [28.3, 28.3, 7.6, 0.0, 0.0, 0.0], "HSE06": [29.1, 29.1, 7.3, 0.0, 0.0, 0.0], "PBEsol": [26.2, 26.2, 7.5, 0.0, 0.0, 0.0]}, "relaxation_volume_Å3": {"r²SCAN": 16.7, "HSE06": 17.0, "PBEsol": 17.0}, "relaxation_volume_with_the_Fermi_level_at_the_conduction_band_Å3": {"r²SCAN": 33.1, "HSE06": 34.0, "PBEsol": 33.5}}, "hop": {"largest_moves_between_its_ends": "Mg by (0.0, 0.0, 1.4) Å", "barrier_eV": {"r²SCAN": 0.4, "HSE06": 0.38, "PBEsol": 0.37}, "migration_dipole_eV": {"r²SCAN": [2.4, 2.4, 0.3, 0.0, 0.0, 0.0], "HSE06": [2.5, 2.5, 0.3, 0.0, 0.0, 0.0], "PBEsol": [2.2, 2.2, 0.2, 0.0, 0.0, 0.0]}, "migration_volume_Å3": {"r²SCAN": 1.4, "HSE06": 1.4, "PBEsol": 1.4}, "slopes_of_the_barrier": {"meV_per_%_of_biaxial_strain": {"(0 0 1)": {"r²SCAN": -47, "HSE06": -47, "PBEsol": -43}}, "meV_per_%_of_strain_under_uniaxial_stress": {"[1 0 0], [0 1 0]": {"r²SCAN": -12, "HSE06": -13, "PBEsol": -11}}}, "classical_rates_with_an_assumed_prefactor_of_1e13_per_s": {"at_400_°C": {"log10_of_hops_per_s": {"r²SCAN": 10.0, "HSE06": 10.1, "PBEsol": 10.2}, "factor_at_1_GPa_of_pressure": {"r²SCAN": 0.86, "HSE06": 0.86, "PBEsol": 0.86}, "range_of_the_methods_in_decades": 0.3}}}, "agreement_of_the_methods": "Each of the defect's volumes and slopes has 3 methods. Of the 7 that aren't close to zero, they agree on every sign, and their range is a median 2% of the largest size.", "series_in_r²SCAN": {"hydrostatic_pressure": {"volume_change_%": [-1.5, 0.0, 1.5], "pressure_GPa": [3.79, 0.0, -3.44], "lowest_form": {"mean_distance_from_Mg_to_its_6_nearest_O_Å": [1.959, 1.969, 1.979]}, "saddle": {"mean_distance_from_Mg_to_its_4_nearest_O_Å": [1.851, 1.859, 1.867]}, "barrier_eV": [0.435, 0.404, 0.373]}, "biaxial_strain_on_(0 0 1)": {"strain_%": [-2.0, -1.0, 0.0, 1.0, 2.0], "stress_GPa": [-8.91, -4.21, 0.0, 3.72, 6.98], "volume_change_per_unit_strain": 1.39, "lowest_form": {"mean_distance_from_Mg_to_its_6_nearest_O_Å": [1.95, 1.959, 1.969, 1.981, 1.993]}, "saddle": {"mean_distance_from_Mg_to_its_4_nearest_O_Å": [1.839, 1.848, 1.859, 1.871, 1.884]}, "barrier_eV": [0.493, 0.45, 0.404, 0.359, 0.323]}, "uniaxial_stress_along_[1 0 0]_unless_another_is_named": {"strain_%": [-1.0, 0.0, 1.0], "stress_GPa": [-2.09, 0.0, 2.06], "volume_change_per_unit_strain": 0.37, "lowest_form": {"direction": ["[1 0 0]", null, "[0 1 0]"], "mean_distance_from_Mg_to_its_6_nearest_O_Å": [1.963, 1.969, 1.969]}, "saddle": {"mean_distance_from_Mg_to_its_4_nearest_O_Å": [1.856, 1.859, 1.863]}, "barrier_eV": [0.499, 0.404, 0.474]}}, "run_times": ["r²SCAN relaxation and search for lower states of the perfect supercell, in the DFT code (144 atoms): 155 s on 8 vCPUs (Intel Xeon).", "r²SCAN relaxation and search for lower states, in the DFT code (145 atoms): 264 s on 8 vCPUs (AMD EPYC).", "r²SCAN relaxations and searches for lower states under strain of the perfect supercell, in the DFT code, 4 runs (144 atoms): 183 to 333 s each on 8 vCPUs (AMD EPYC).", "r²SCAN relaxations and searches for lower states under strain, in the DFT code (145 atoms): 1,219 s on 8 vCPUs (Intel Xeon).", "r²SCAN saddle search and search for lower states, in the DFT code (145 atoms): 703 s on 8 vCPUs (AMD EPYC).", "r²SCAN saddle searches and searches for lower states under strain, in the DFT code (145 atoms): 1,194 s on 8 vCPUs (Intel Xeon).", "HSE06 relaxation and search for lower states of the perfect supercell, in the DFT code (144 atoms): 21 s on one H200.", "HSE06 relaxation and search for lower states, in the DFT code (145 atoms): 24 s on one H100.", "HSE06 saddle search and search for lower states, in the DFT code (145 atoms): 24 s on one H100.", "PBEsol relaxation and search for lower states of the perfect supercell, in the DFT code (144 atoms): 51 s on 8 vCPUs (AMD EPYC).", "PBEsol relaxation and search for lower states, in the DFT code (145 atoms): 131 s on 8 vCPUs (Intel Xeon).", "PBEsol saddle search and search for lower states, in the DFT code (145 atoms): 69 s on 8 vCPUs (Intel Xeon)."]}